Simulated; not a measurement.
{"formula": "Bi2GeO5", "space_group": "Cmc2_1", "property": "point defect", "of": {"defect": "interstitial O"}, "method": {"name": "HSE06 supercell at one k-point, with the atoms relaxed from where r²SCAN left them after a search in PBEsol, and corrected for its size, with r²SCAN's changes of energy in a larger supercell of 144 atoms", "program": "VASP 6.6.1, with our DFT code for the band gap and the permittivities, and pydefect 0.10.1 for the correction", "known_error": "This sort of defect wasn't checked systematically, but donors' levels deeper than 0.1 eV were 0.3 eV from measured ones on average, and anion vacancies' 0.5 eV; those tests had no larger supercell and no relaxation in the hybrid."}, "notes": ["Charges from +4 to −2 were calculated, in a supercell of 64 atoms whose images lie 9.9 Å apart. There, at one mean-value k-point, away from Γ, VASP relaxed 65 defect structures with PBEsol, and then, with r²SCAN, the best at each charge that the defect held. A relaxation stops, often at its first step in the second functional, once it is predicted to gain under 4 meV more in the first or 8 meV in the second, and that gain is counted. One that runs out of steps may have up to 50 meV left. The size correction (after Kumagai and Oba) uses a static permittivity of 21 to 41 by axis.", "Each charge's spin was chosen in PBEsol, at a k-point that splits degenerate levels, so a higher one may be the true one. Only its likeliest places were calculated, so a lower one may have been missed. Only the nearest neighbours are listed, so longer bonds may be left out.", "In such a compound of Bi, HSE06's gap may be too wide as well as too narrow, and the levels' depths err with it.", "The remaining notes are on the crystal's structure and ground state.", "With spin–orbit coupling a gap in r²SCAN is usually too narrow, so it needn't be nearer the real one than the gap without."], "caution": "Some of these results are doubtful; see the notes after them.", "structure": {"cell": {"a": 15.722, "b": 5.519, "c": 5.401}, "sites": [["Bi", "8b", 0.1684, 0.2193, 0], ["Ge", "4a", 0, 0.3138, 0.4578], ["O", "4a", 0, 0.4163, 0.7719], ["O", "8b", 0.0959, 0.1682, 0.4065], ["O", "8b", 0.2481, 0.0146, 0.7236]], "relaxed_in": "r²SCAN", "starting_structure": "a calculated one from the Materials Project"}, "values": {"host_band_gap_eV": 3.79, "stable_charges": [2, 0, -2], "further_charges_may_be_stable": true, "transition_levels": [{"charges": "+2/0", "above_valence_band_eV": 0.7, "below_conduction_band_eV": 3.09}, {"charges": "0/-2", "above_valence_band_eV": 1.47, "below_conduction_band_eV": 2.32}]}, "ground_state": {"method": "r²SCAN", "program": "our DFT code", "energy_above_hull_meV_per_atom": 9, "magnetic_order": "none"}, "notes_on_the_results": {"notes": ["VASP then relaxed the perfect cell and seven of the defect's structures in HSE06, on the same lattice. The perfect cell's atoms moved by up to 0.02 Å, which gained 0.08 eV, and the defect's structures were given the same moves beforehand. The valence-band top is the perfect cell's highest level, moved by r²SCAN's step from its k-point to the true top. The gap of 3.79 eV is HSE06's by our DFT code on r²SCAN's structure, plus the 0.03 eV by which relaxing widened it at the cell's k-point. These values leave out spin–orbit coupling, which narrows the ground state's gap by 0.27 eV.", "A charge of +4 isn't counted, since its last carriers may belong to the host, and stay near the defect only in so small a cell. But it may be a real state of the defect.", "With r²SCAN, VASP also relaxed the states that are stable or nearly so in a larger supercell, of 144 atoms whose images lie 12.6 Å apart, and corrected them likewise. That changed their energies by +0.06 eV at +4, +0.06 eV at +3, +0.08 eV at +2, +0.06 eV at +1, +0.02 eV at 0, +0.02 eV at −1 and 0.00 eV at −2. HSE06 wasn't run in that cell, and its energies at those charges are given the same changes.", "As the Fermi level rises through the gap, the defect's charge seems to go from +4 to +2, then 0, then −2. (+4/+2) isn't settled, and came out 0.34 eV above the valence-band top and 3.45 eV below the conduction-band bottom. It takes more than one electron at once, but there the charge +3 lies 0.00 eV higher, so near that a negative U isn't shown. (+2/0) lies 0.70 eV above the valence-band top and 3.09 eV below the conduction-band bottom. It takes more than one electron at once, but there the charge +1 lies 0.01 eV higher, so near that a negative U isn't shown. (0/−2) lies 1.47 eV above the valence-band top and 2.32 eV below the conduction-band bottom. It takes more than one electron at once (negative U), and there the charge −1 lies 0.46 eV higher.", "Counting from the valence-band top, the study from r²SCAN's energies, in HSE06's gap of 3.76 eV on r²SCAN's structure, has (+2/0) at 0.74 eV; (0/−2) at 1.32 eV.", "At a charge of −2, it has 2 Ge at 1.90 Å and 1 Bi at 2.46 Å, and one O atom has moved 0.8 Å away from it. At a charge of 0, it has 1 O at 1.46 Å and 1 Ge at 1.77 Å. At a charge of +2, it has 1 O at 1.41 Å. At a charge of +4, it has 1 O at 1.41 Å.", "The defect's own relaxation in HSE06 gained 0.60 eV at +4, 0.30 eV at +3, 0.12 eV at +2, 0.11 eV at +1, 0.03 eV at 0, 0.04 eV at −1 and 0.05 eV at −2.", "The following capture's numbers are only for information, and aren't settled, since one of its two states isn't counted as stable. At a charge of −1 the defect can capture a hole from the valence-band top, which frees 1.93 eV. The atoms then move, by 9.0 amu^½ Å in mass-weighted distance, and give 2.63 eV to phonons, which is more than that, so it gives off no light. Of that relaxation, 0.29 eV is the correction for the cell's size, mostly for the ions' polarisation beyond it. The motion and its forces are only those within the cell. By the forces that set off that motion, the phonons' mean energy is 13 meV, and so the Huang–Rhys factor is 198. The two states' parabolas cross 0.05 eV up, which is the classical barrier to capture without light. Any error in HSE06's gap passes into these energies. This capture is at the level (0/−1), 1.93 eV above the valence-band top and 1.86 eV below the conduction-band bottom. That isn't among the levels above, since the state at a charge of −1 misses being stable by 0.46 eV where it comes nearest. In that state, with one unpaired electron and 87% of the atoms' spin on two O, it has 2 Ge at 1.93 to 2.08 Å and 1 O at 2.24 Å.", "At a charge of +4 at least one starting structure didn't settle, or rearranged the whole cell, and is left out.", "The remaining notes are on the crystal's structure and ground state.", "Learned potentials relaxed some other structures of this formula and put them higher, and DFT didn't calculate them, so one may still be lower.", "Without spin–orbit coupling, a wide gap in r²SCAN of an oxide of Bi is typically within about 10% of the measured edge of absorption."]}, "run_times": {"this_property": ["Our DFT code, r²SCAN single point (16 atoms, 36 k-points): 23 s on 4 vCPUs (Intel Xeon).", "Our DFT code, HSE06 single point with band energies (16 atoms, 24 k-points, bands at 2 k-points): 41 s on 16 vCPUs (AMD EPYC).", "Our DFT code, r²SCAN single point with band energies (16 atoms, 100 k-points, bands at 4 k-points): 21 s on 4 vCPUs (AMD EPYC).", "Our DFT code, r²SCAN DFPT Γ-point phonons, permittivity and Born charges with their ground state (16 atoms, 36 k-points, further k-points of its own for the field's response): 37 s on 16 vCPUs (AMD EPYC).", "Our DFT code, r²SCAN DFPT Γ-point phonons with their ground state (16 atoms, 200 k-points): 93 s on 16 vCPUs (AMD EPYC).", "pydefect, finite-size charge corrections, 69 runs: 2 to 4 s each on 4 vCPUs (AMD EPYC), summing to 2.6 min.", "Its runs, timed or not, include those on the perfect crystal, and the semilocal search for the defect's structures."]}}